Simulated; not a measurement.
{"formula": "SrCuTaS4", "space_group": "P2_1/m", "property": "infrared spectrum", "method": {"name": "r²SCAN+rVV10, from the harmonic vibrations at Γ and the Born charges, with the response to a field in r²SCAN", "program": "dft", "known_error": "In our tests of r²SCAN on 200 measured infrared and Raman lines of 41 crystals, half of the frequencies were within 1.6% and nine in ten within 7%, soft ones worst, but no intensity was compared with a measurement."}, "notes": ["By symmetry, the optical modes are 13Ag + 8Bg, seen in Raman spectra alone; and 7Au + 11Bu, seen in infrared spectra alone.", "Only a few kinds of bond are examined in naming a mode's motion, so it may also stretch others.", "The lines are at their harmonic, transverse frequencies, and a negative one is imaginary. Stability away from Γ wasn't calculated. Intensities are areas, averaged over directions and for a mole of the formula as it's written. A relative one has the largest as 100, and is null where symmetry forbids the line. Brackets give the direction of the field that is absorbed. Only the main shares of the kinetic energy are given.", "The values leave out spin–orbit coupling.", "The remaining notes are on the crystal's structure and ground state.", "r²SCAN+rVV10 puts Cu's and Ag's filled d levels too high, so such a compound's gap is typically 0.6 to 1.1 eV too narrow, and can close."], "caution": "Some of these results are doubtful; see the notes after them.", "values": {"infrared_active_lines": 18, "strongest_line_cm-1": null, "as_calculated_for_the_unstable_structure": {"strongest_line_cm-1": 422, "its_intensity_km_per_mol": 335, "total_intensity_km_per_mol": 1596, "highest_polar_longitudinal_frequency_cm-1": 471, "lines": [{"frequency_cm-1": -36, "symmetry": "Au (∥ b)", "relative_intensity": 9, "raman_active": false, "kinetic_energy": "S 63%, Sr 32%"}, {"frequency_cm-1": 30, "symmetry": "Bg", "relative_intensity": null, "raman_active": true, "kinetic_energy": "S 76%"}, {"frequency_cm-1": 47, "symmetry": "Bg", "relative_intensity": null, "raman_active": true, "kinetic_energy": "Ta 34%, Sr 33%, Cu 17%"}, {"frequency_cm-1": 52, "symmetry": "Ag", "relative_intensity": null, "raman_active": true, "kinetic_energy": "Ta 37%, Sr 29%, S 18%"}, {"frequency_cm-1": 60, "symmetry": "Ag", "relative_intensity": null, "raman_active": true, "kinetic_energy": "Ta 50%, S 23%, Cu 21%"}, {"frequency_cm-1": 80, "symmetry": "Au (∥ b)", "relative_intensity": 7, "raman_active": false, "kinetic_energy": "S 60%, Sr 17%"}, {"frequency_cm-1": 84, "symmetry": "Bg", "relative_intensity": null, "raman_active": true, "kinetic_energy": "Cu 38%, Ta 34%, S 23%"}, {"frequency_cm-1": 87, "symmetry": "Au (∥ b)", "relative_intensity": 5, "raman_active": false, "kinetic_energy": "S 39%, Cu 37%"}, {"frequency_cm-1": 94, "symmetry": "Bu (⊥ b)", "relative_intensity": 11, "raman_active": false, "kinetic_energy": "S 33%, Cu 32%, Sr 29%"}, {"frequency_cm-1": 98, "symmetry": "Ag", "relative_intensity": null, "raman_active": true, "kinetic_energy": "Cu 47%, Ta 21%, S 20%"}, {"frequency_cm-1": 103, "symmetry": "Bu (⊥ b)", "relative_intensity": 15, "raman_active": false, "kinetic_energy": "Cu 40%, Sr 39%"}, {"frequency_cm-1": 104, "symmetry": "Ag", "relative_intensity": null, "raman_active": true, "kinetic_energy": "Sr 78%"}, {"frequency_cm-1": 110, "symmetry": "Bg", "relative_intensity": null, "raman_active": true, "kinetic_energy": "Sr 38%, S 37%, Cu 25%"}, {"frequency_cm-1": 121, "symmetry": "Ag", "relative_intensity": null, "raman_active": true, "kinetic_energy": "Sr 60%, S 20%, Ta 15%"}, {"frequency_cm-1": 126, "symmetry": "Au (∥ b)", "relative_intensity": 2, "raman_active": false, "kinetic_energy": "S 55%, Cu 26%"}, {"frequency_cm-1": 128, "symmetry": "Bu (⊥ b)", "relative_intensity": 32, "raman_active": false, "kinetic_energy": "Sr 69%, Ta 16%"}, {"frequency_cm-1": 133, "symmetry": "Au (∥ b)", "relative_intensity": 0, "raman_active": false, "kinetic_energy": "S 85%"}, {"frequency_cm-1": 135, "symmetry": "Bg", "relative_intensity": null, "raman_active": true, "kinetic_energy": "S 82%"}, {"frequency_cm-1": 140, "symmetry": "Bu (⊥ b)", "relative_intensity": 5, "raman_active": false, "kinetic_energy": "S 60%, Ta 24%, Sr 16%"}, {"frequency_cm-1": 157, "symmetry": "Ag", "relative_intensity": null, "raman_active": true, "kinetic_energy": "S 75%"}, {"frequency_cm-1": 165, "symmetry": "Bg", "relative_intensity": null, "raman_active": true, "kinetic_energy": "S 96%"}, {"frequency_cm-1": 171, "symmetry": "Bu (⊥ b)", "relative_intensity": 4, "raman_active": false, "kinetic_energy": "Cu 66%, Ta 17%"}, {"frequency_cm-1": 172, "symmetry": "Ag", "relative_intensity": null, "raman_active": true, "kinetic_energy": "Cu 58%, S 20%, Ta 18%"}, {"frequency_cm-1": 222, "symmetry": "Ag", "relative_intensity": null, "raman_active": true, "kinetic_energy": "S 78%, Cu 21%", "motion": "stretches Cu–S"}, {"frequency_cm-1": 222, "symmetry": "Bu (⊥ b)", "relative_intensity": 3, "raman_active": false, "kinetic_energy": "S 74%, Cu 23%", "motion": "stretches Cu–S"}, {"frequency_cm-1": 240, "symmetry": "Au (∥ b)", "relative_intensity": 22, "raman_active": false, "kinetic_energy": "S 88%", "motion": "stretches Cu–S"}, {"frequency_cm-1": 242, "symmetry": "Bg", "relative_intensity": null, "raman_active": true, "kinetic_energy": "S 88%", "motion": "stretches Cu–S"}, {"frequency_cm-1": 248, "symmetry": "Bu (⊥ b)", "relative_intensity": 27, "raman_active": false, "kinetic_energy": "S 81%", "motion": "stretches Cu–S"}, {"frequency_cm-1": 250, "symmetry": "Ag", "relative_intensity": null, "raman_active": true, "kinetic_energy": "S 84%", "motion": "stretches Cu–S"}, {"frequency_cm-1": 290, "symmetry": "Ag", "relative_intensity": null, "raman_active": true, "kinetic_energy": "S 91%", "motion": "stretches Cu–S"}, {"frequency_cm-1": 291, "symmetry": "Bu (⊥ b)", "relative_intensity": 12, "raman_active": false, "kinetic_energy": "S 92%", "motion": "stretches Cu–S"}, {"frequency_cm-1": 411, "symmetry": "Ag", "relative_intensity": null, "raman_active": true, "kinetic_energy": "S 82%, Ta 17%", "motion": "stretches Ta–S"}, {"frequency_cm-1": 413, "symmetry": "Au (∥ b)", "relative_intensity": 72, "raman_active": false, "kinetic_energy": "S 82%, Ta 18%", "motion": "stretches Ta–S"}, {"frequency_cm-1": 415, "symmetry": "Bg", "relative_intensity": null, "raman_active": true, "kinetic_energy": "S 82%, Ta 18%", "motion": "stretches Ta–S"}, {"frequency_cm-1": 422, "symmetry": "Bu (⊥ b)", "relative_intensity": 100, "raman_active": false, "kinetic_energy": "S 83%, Ta 16%", "motion": "stretches Ta–S"}, {"frequency_cm-1": 433, "symmetry": "Ag", "relative_intensity": null, "raman_active": true, "kinetic_energy": "S 81%, Ta 18%", "motion": "stretches Ta–S"}, {"frequency_cm-1": 433, "symmetry": "Bu (⊥ b)", "relative_intensity": 99, "raman_active": false, "kinetic_energy": "S 85%", "motion": "stretches Ta–S"}, {"frequency_cm-1": 450, "symmetry": "Ag", "relative_intensity": null, "raman_active": true, "kinetic_energy": "S 100%", "motion": "stretches Ta–S"}, {"frequency_cm-1": 451, "symmetry": "Bu (⊥ b)", "relative_intensity": 52, "raman_active": false, "kinetic_energy": "S 96%", "motion": "stretches Ta–S"}]}}, "structure": {"cell": {"a": 5.682, "b": 7.841, "c": 7.777, "beta": 100.26}, "sites": [["Sr", "2e", 0.1874, 0.25, 0.1058], ["Cu", "2e", 0.3026, 0.25, 0.6957], ["Ta", "2e", 0.7929, 0.25, 0.6958], ["S", "2e", 0.495, 0.25, 0.4595], ["S", "2e", 0.6158, 0.25, 0.937], ["S", "4f", 0.0515, 0.024, 0.7311]], "relaxed_in": "r²SCAN+rVV10", "starting_structure": "a calculated one from the Alexandria database"}, "ground_state": {"method": "r²SCAN+rVV10", "program": "dft", "energy_above_hull_meV_per_atom": 105, "magnetic_order": "none"}, "notes_on_the_results": {"notes": ["The second strongest line, at 433 cm⁻¹, is 99% as strong as the strongest, so a small error could make them change places. No line or strength counts as a value, since the structure is unstable.", "The Born charges, as means over directions and each element's atoms, are 2.84 for Sr, 0.27 for Cu, 2.81 for Ta and −1.48 for S. A line's dipole needn't follow from the mean Born charges, since their principal values run from −0.08 to 0.48 for Cu, from 1.94 to 4.41 for Ta and from −3.33 to −0.51 for S.", "An imaginary frequency means that in r²SCAN+rVV10 the crystal would distort along that vibration. Moving the atoms along the vibration at 36i cm⁻¹ would lower the space group to P2_1."]}, "run_times": {"this_property": ["r²SCAN+rVV10 finite-difference Γ-point phonons with their ground state (14 atoms, 40 k-points): 3.0 min on 16 vCPUs (Intel Xeon).", "r²SCAN DFPT permittivity and Born charges with their ground state (14 atoms, 40 k-points, further k-points of its own for the field's response): 15 s on 16 vCPUs (AMD EPYC).", "Together these used 51 vCPU-minutes."]}}